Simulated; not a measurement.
{"formula": "Gd2GeB2O8", "space_group": "Pbcn", "property": "refractive index and optical absorption", "method": {"name": "r²SCAN by independent particles, moved to HSE06's gap, without excitons, local fields, phonons or spin–orbit coupling", "program": "dft", "known_error": "We have no test on magnets, and in our tests on 54 other crystals with direct gaps over 1.2 eV, it missed the refractive index measured below the gap by 3% on average."}, "notes": ["In a magnet one shift for all transitions is crude, and those within an ion's own shell, which colour many such crystals, are missing. r²SCAN misplaces the f levels of Gd, so the transitions from or to them are unreliable.", "The onsets share the error of HSE06's gap. In our tests on 19 crystals other than halides to which it gave over 6 eV, HSE06 missed the measured gap, mostly an edge of absorption, by 0.65 eV on average, and was usually too narrow.", "The remaining notes are on the crystal's structure and ground state.", "The gap in r²SCAN is typically 20 to 30% too narrow, by our tests.", "r²SCAN can choose the wrong magnetic order, or give one to a crystal that really has none."], "caution": "The crystal's structure or ground state is in some doubt; see the notes after the results.", "values": {"refractive_index_at_long_wavelengths": 1.83, "electronic_permittivity": 3.35, "refractive_index_at_589_nm": 1.85, "refractive_index_at_589_nm_by_polarisation": {"along a": 1.87, "along b": 1.84, "along c": 1.83}, "birefringence_at_long_wavelengths": 0.038, "birefringence_at_589_nm": 0.039, "abbe_number": 67, "onset_of_direct_absorption_at_1_per_μm_eV": 6.7, "onset_above_band_gap_eV": 0.03, "onset_of_direct_absorption_at_10_per_μm_eV": 6.85, "direct_absorption_at_589_nm_per_μm": 0, "efficiency_of_an_ideal_solar_cell_0.5_μm_thick_by_direct_absorption_percent": 0.0}, "structure": {"cell": {"a": 13.518, "b": 4.421, "c": 9.337}, "sites": [["Gd", "8d", 0.1401, 0.0414, 0.0257], ["Ge", "4c", 0, 0.5748, 0.25], ["B", "8d", 0.2003, 0.4692, 0.2965], ["O", "8d", 0.0045, 0.2033, 0.9019], ["O", "8d", 0.1067, 0.343, 0.2327], ["O", "8d", 0.1922, 0.4622, 0.45], ["O", "8d", 0.2159, 0.2178, 0.7413]], "relaxed_in": "r²SCAN", "starting_structure": "a measured one from the Crystallography Open Database"}, "ground_state": {"method": "r²SCAN", "program": "dft", "energy_above_hull_meV_per_atom": 0, "magnetic_order": "antiferromagnetic", "kind_of_order_is_decided_in_this_method": false}, "notes_on_the_results": {"notes": ["Every transition is moved up by 1.71 eV, which makes the least direct gap 6.67 eV, as in HSE06. That is also its band gap.", "The transition across r²SCAN's least direct gap, at Γ, is weak: its Kane energy 2|p|²/m is 0.09 eV, as a mean over polarisations (0.07 along a, 0.11 along b and 0.07 along c). Several states lie at each end, and the Kane energy is summed over those at one end. The first transition at that point whose mean Kane energy is 1 eV or more lies 0.59 eV higher.", "The polarisations' onsets lie close together: their spread, from where one reaches 1 per μm to where all do, is 0.02 eV.", "Up to 14 eV, the mean ε₂, smoothed by 0.1 eV, has peaks of 0.71 at 7.0 eV and 4.3 at 10.4 eV.", "The remaining notes are on the crystal's structure and ground state.", "The magnetic order is undecided, since the lowest states are too close to rank with confidence.", "The gap depends on the order: in r²SCAN and on the same k-points, another state, with a net moment of 3.5 μB per formula unit, has a gap that is 0.06 eV narrower."]}, "run_times": {"this_property": ["HSE06 single point with band energies (52 atoms, 12 k-points, bands at 4 k-points, spin-polarised): 80 s on 32 vCPUs (AMD EPYC).", "r²SCAN single point with independent-particle optics (52 atoms, 72 k-points, 435 bands, k·p interpolation between the k-points, spin-polarised): 4.0 min on 16 vCPUs (AMD EPYC).", "r²SCAN single point with independent-particle optics (52 atoms, 72 k-points, 1 k-point for the optics, 183 empty bands, spin-polarised): 4.1 min on 16 vCPUs (AMD EPYC).", "Together these used 2.9 vCPU-hours."]}}